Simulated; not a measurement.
{"formula": "PdPt2Zn4", "space_group": "I4/mmm", "property": "optical response and colour of a metal", "method": {"name": "r²SCAN", "program": "dft", "known_error": "In our tests on 21 metals, its reflectance near 633 nm missed the measured one by 4 percentage points in the median, but by 19 to 28 in copper, TiN and AuAl₂, and in an earlier test by 38 in VN."}, "notes": ["The spectrum is that of independent particles, without local fields or spin–orbit coupling. The free electrons' damping isn't calculated, but taken as 0.1 eV. The transitions between bands are smeared by 0.1 eV, and their lifetimes, which would smooth peaks and dips, are left out.", "A reflectance is a flat surface's at normal incidence, and the colour is that of its mirror reflection in daylight. They and ε are means over polarisations. The film is free-standing and has that mean ε, and the sunlight is AM1.5G. The sphere is far smaller than the wavelength, and a value for a range is a mean over photon energy.", "The lowest plasmon is taken as the first energy at which ε₁ rises through zero with an ε₂ under 2, or under 5 if that zero is sharp."], "values": {"unscreened_plasma_energy_of_free_electrons_eV": 4.87, "least_unscreened_plasma_energy_over_polarisations_eV": 3.78, "polarisation_of_plasmon_and_onset": "across c", "lowest_plasmon_eV": null, "interband_onset_eV": null, "reflectance_percent": {"450 nm": 49, "550 nm": 54, "633 nm": 61, "650 nm": 63}, "permittivity_at_633_nm": {"ε1": -5.7, "ε2": 11}, "interband_ε2": {"0.5 eV": 152, "0.75 eV": 48, "1 eV": 30, "1.25 eV": 26, "1.5 eV": 14, "2 eV": 11, "3 eV": 9.7, "5 eV": 5.6}, "plasmonic_quality_−ε1/ε2_at_633_nm": 0.51, "colour_CIELAB": {"L*": 79, "a*": 3, "b*": 6, "C*": 7}, "sunlight_absorbed_by_an_opaque_piece_percent": 33, "daylight_through_a_10_nm_film_percent": 35, "width_of_hyperbolic_range_eV": 0.0, "absorption_of_a_small_sphere_in_water_um2_per_um3": {"400 to 700 nm": 24, "700 to 1350 nm": 4.1}, "mean_interband_ε2_from_800_to_2500_nm": 46}, "structure": {"cell": {"a": 6.17, "c": 5.679}, "sites": [["Pd", "2a", 0, 0, 0], ["Pt", "4c", 0, 0.5, 0], ["Zn", "8f", 0.25, 0.25, 0.25]], "relaxed_in": "r²SCAN", "starting_structure": "a calculated one from the Alexandria database"}, "ground_state": {"method": "r²SCAN", "program": "dft", "energy_above_hull_meV_per_atom": 40, "magnetic_order": "none"}, "notes_on_the_results": {"notes": ["The free electrons' plasma energy is 4.87 eV (5.3 across c and 3.8 along c). The plasmon is given for light polarised across c, where the crystal conducts best. That polarisation's ε₁ first rises through zero at 4.64 eV, but with an ε₂ of 5.1 that is too damped to count as a plasmon. That polarisation has no plasmon up to 24 eV.", "Up to 8 eV, the mean ε₂ of the transitions between bands has a local peak of 150 at 0.4 eV. For light polarised across c, the ε₂ of the transitions between bands is already over 1 at 0.3 eV, the lowest energy that is looked at, so no onset is given.", "At 633 nm, by axis, ε is −9.3 + 8.7i across c and 1.6 + 16i along c. Depending on the polarisation, it reflects 68% across c and 48% along c, a contrast of 20 points.", "The absorption of a small sphere of it in water has no strong, clear peak between 0.5 and 5 eV, but rises to 60 μm² per μm³ by 5 eV. The sphere's plasmon needs ε₁ near −3.5 and a small ε₂.", "From 5.31 eV to 6.80 eV, ε₁ is negative for one polarisation and positive for another, and that is the widest of several such stretches. But to count as hyperbolic it has to be larger in size than ε₂ in both, and no such range is 0.05 eV wide. Within that stretch it comes nearest at 5.65 eV, where ε is 0.80 + 5.6i across c and −0.98 + 7.1i along c."]}, "run_times": {"this_property": ["r²SCAN single point with independent-particle optics (7 atoms, 576 k-points, 288-point k-mesh for the optics, 102 bands, k·p interpolation between the k-points): 77 s on 4 vCPUs (AMD EPYC)."]}}